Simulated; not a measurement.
{"title": "Mo dissolved in ε-TaN", "series": ["Guests in ε-TaN, between the sites", "Guests in ε-TaN, on the Ta site", "Mo in conducting nitrides, between the sites", "Mo in conducting nitrides, on a metal's site"], "method": "Plane-wave PAW DFT in our DFT code, in a neutral periodic cell of the ideal crystal, of fixed size, at 0 K, with no zero-point energy or spin–orbit coupling. The learned potentials PET-MAD-S 1.6 and PET-OMat-S 1.0 proposed starting structures, and give none of the values. r²SCAN relaxed them with quicker settings: a 2×2×2 k-mesh, a smearing of 0.2 eV, coarser grids, larger cores for a host's late metals, and plane waves that fade out around 390 eV. r²SCAN's energies are single points at those structures, on a 5×4×4 mesh (interpolated from a coarser one) with that cutoff at 510 eV and a search for lower electronic and magnetic states, and are extrapolated from a smearing of 0.1 eV to none. PBEsol, RPBE and optB86b-vdW gave single points on the coarse mesh, with spin only where r²SCAN has moments and with those structures stretched to each one's own lattice, and take r²SCAN's correction for the mesh. Tantalum has 13 valence electrons.", "definitions": "A solution energy is that of putting one guest atom in the crystal, and is positive where that costs energy. The guest comes from body-centred cubic Mo. A removed host atom goes to a reservoir at either of two limits. Each is where the host meets that pure element (body-centred cubic Ta; N₂ gas) or, if that comes first, where the other element's vacancies cost nothing. Each method has its own limits, which are named as in r²SCAN. These are outer bounds, which ignore antisites, the host's other compounds and any that the guest would form. A relaxation volume is by how much the defect would swell the crystal at a fixed shape (which the bulk modulus also assumes), from the cell's pressure. The strain energy is roughly what that swelling would take off the solution energy, and hasn't been taken off. A route's highest saddle includes the making of any vacancy, and so is its activation energy in equilibrium, along its easiest direction. Routes and sites that aren't listed aren't compared, and may be lower.", "known_errors": "These solution energies haven't been checked against measurements. Interstitials' barriers in compounds haven't been checked against measurements. In compounds, activation energies were on average 51% off the measured ones, and 9 of 10 were too high. That misses our mark for the values. In tests, a final mesh 1.6 times as dense moved 9 solution energies by 0.03 eV on average (0.9% of their size, and 0.06 eV at most). Cells of twice the size moved 15 solution energies by 0.05 eV on average (1.4% of their size, and 0.19 eV at most). VASP in our DFT code's place moved 9 solution energies by 0.01 eV on average (0.3% of their size, and 0.03 eV at most).", "doubts": ["Some of these results are doubtful; see the notes after them."], "host": {"name": "ε-TaN", "structure": "the hexagonal ε phase", "space_group": "P-62m (189)", "r²SCAN lattice constants, Å": [5.201, 5.201, 2.909], "r²SCAN bulk modulus, GPa": 324, "supercell": "270 sites, at least 14.55 Å from their images", "formation energy, eV per atom": {"r²SCAN": -1.35, "PBEsol": -1.34, "RPBE": -0.98, "optB86b-vdW": -1.34}, "r²SCAN mean Bader charges, e": {"Ta": 1.72, "N": -1.72}, "r²SCAN chemical potentials, in eV from the pure elements'": {"Ta-rich": {"Ta": 0.0, "N": -2.7}, "N-rich": {"Ta": -2.7, "N": 0.0}}}, "sites": {"on the Ta site": {"solution energy, eV": {"against pure Ta": {"r²SCAN": 1.79, "PBEsol": 1.66, "RPBE": 1.61, "optB86b-vdW": 1.66}, "Ta-rich": {"r²SCAN": 1.79, "PBEsol": 1.66, "RPBE": 1.61, "optB86b-vdW": 1.66}, "N-rich": {"r²SCAN": -0.9, "PBEsol": -1.02, "RPBE": -0.35, "optB86b-vdW": -1.02}}, "agreement": "r²SCAN, PBEsol, RPBE and optB86b-vdW put its value against pure Ta from 1.61 to 1.79 eV, a spread of 10% of r²SCAN's value.", "in r²SCAN": {"guest's nearest atoms' distances, Å": {"N": [2.02, 2.02, 2.03]}, "guest's Bader charge, e": 0.77, "guest's Bader volume, Å³": 15.9, "guest's moment, μB": 0.0, "relaxation volume, Å³": -1.1, "those distances in the perfect crystal, Å": {"N": [2.04, 2.04, 2.04]}, "guest's distance from the site, Å": 0.0, "largest move of a host atom, Å": 0.02, "strain energy of the fixed cell, eV": 0.0, "atoms around the guest (x y z from it, Å)": "N 2.02 0.00 0.00; N -1.01 -1.75 0.00; N -1.01 1.75 0.00; Ta 0.00 0.00 2.91; Ta 0.00 0.00 -2.91; N 1.58 2.74 0.00; N -3.16 0.00 0.00; N 1.58 -2.74 0.00; Ta -2.60 -1.50 1.45; Ta -2.60 1.50 1.45; Ta -2.60 -1.50 -1.45; Ta -2.60 1.50 -1.45; Ta 2.60 1.50 1.45; Ta 2.60 1.50 -1.45; Ta 0.00 3.00 1.45; Ta 2.60 -1.50 1.45; Ta 2.60 -1.50 -1.45; Ta 0.00 -3.00 1.45; Ta 0.00 3.01 -1.45; Ta 0.00 -3.00 -1.45", "each Wyckoff site's energy over the lowest, with the quicker settings, eV": [["1a", 0.0], ["2d", 0.7]]}}, "added, as an interstitial": {"solution energy, eV": {"r²SCAN": 9.65, "PBEsol": 9.39, "RPBE": 9.0, "optB86b-vdW": 9.19}, "agreement": "r²SCAN, PBEsol, RPBE and optB86b-vdW put it from 9.00 to 9.65 eV, a spread of 7% of r²SCAN's value.", "in r²SCAN": {"form": "The guest lies off the sites, 0.85 Å from the nearest. Empty or shared sites: N (0.8 Å from the guest), Ta (1.6 Å from the guest). An atom of N (2.2 Å from the guest) lies off the sites, 2.03 Å from an atom of Ta. An atom of Ta (2.3 Å from the guest) lies off the sites, 2.0 Å from an atom of N.", "guest's nearest atoms' distances, Å": {"N": [2.17, 2.26], "Ta": [2.32, 2.35, 2.43, 2.76, 2.77]}, "guest's Bader charge, e": -0.18, "guest's Bader volume, Å³": 15.6, "guest's moment, μB": 0.0, "relaxation volume, Å³": 21.4, "atoms around the guest (x y z from it, Å)": "N -0.79 -0.85 1.83; N 0.55 0.13 -2.19; Ta -2.19 0.14 0.75; Ta 1.33 -1.73 -0.86; Ta 1.28 1.88 -0.86; Ta 1.17 -1.43 2.05; Ta -1.53 0.13 -2.30; N 0.15 -2.79 0.61; Ta 1.15 1.68 2.07; N 0.11 2.93 0.65; N -2.72 -1.84 0.58; Ta -1.46 -2.89 -0.84; N 2.78 -1.76 0.64; N -2.67 2.08 0.63; N 2.75 1.97 0.63", "strain energy of the fixed cell, eV": 0.15}}}, "compared": {"Ta-rich": {"lowest of these sites": {"r²SCAN": "Ta site", "PBEsol": "Ta site", "RPBE": "Ta site", "optB86b-vdW": "Ta site"}, "each route's highest saddle over the guest on its lowest site, eV": {"as an interstitial": {"r²SCAN": 9.82, "PBEsol": 9.69, "RPBE": 9.31, "optB86b-vdW": 9.45}, "by Ta vacancies": {"r²SCAN": 6.73, "PBEsol": 7.0, "RPBE": 5.97, "optB86b-vdW": 6.74}}, "lowest of these routes": {"r²SCAN": "by Ta vacancies", "PBEsol": "by Ta vacancies", "RPBE": "by Ta vacancies", "optB86b-vdW": "by Ta vacancies"}}, "N-rich": {"lowest of these sites": {"r²SCAN": "Ta site", "PBEsol": "Ta site", "RPBE": "Ta site", "optB86b-vdW": "Ta site"}, "each route's highest saddle over the guest on its lowest site, or in a pair with a vacancy where that lies lower, eV": {"as an interstitial": {"r²SCAN": 12.85, "PBEsol": 12.48, "RPBE": 11.45, "optB86b-vdW": 12.35}, "by Ta vacancies": {"r²SCAN": 4.36, "PBEsol": 4.42, "RPBE": 4.17, "optB86b-vdW": 4.29}}, "such a pair's depth under the lowest site, with its vacancy paid for and with no clusters, eV": {"on Ta sites": {"r²SCAN": 0.33, "PBEsol": 0.11, "RPBE": 0.17, "optB86b-vdW": 0.23}}, "lowest of these routes": {"r²SCAN": "by Ta vacancies", "PBEsol": "by Ta vacancies", "RPBE": "by Ta vacancies", "optB86b-vdW": "by Ta vacancies"}}}, "notes_on_the_results": {"doubts": ["The route as an interstitial has doubts, which its own record lists.", "The route by Ta vacancies has doubts, which its own record lists."]}, "run_times": ["r²SCAN relaxation of the perfect supercell, in our DFT code (270 atoms): 568 s on 16 vCPUs (AMD EPYC).", "r²SCAN single points at the full cutoff, on the fine mesh with a search for lower electronic states, and on the coarse mesh, in our DFT code, 2 runs (270 atoms): 63 to 104 s each on one H200.", "single points in PBEsol, RPBE, optB86b-vdW, in our DFT code, 2 runs (270 atoms): 1,193 to 1,756 s each on 8 vCPUs (AMD EPYC).", "relaxations of a reference crystal or molecule in each functional, in our DFT code, 8 runs (1 to 6 atoms): 5 to 84 s each on 8 vCPUs (AMD EPYC, Intel Xeon).", "a search for single sites' forms with the learned potential PET-OMat-S 1.0, which only proposes structures (270 atoms): 311 s on 4 vCPUs (AMD EPYC).", "r²SCAN relaxations of one site, in our DFT code (270 atoms): 1,576 s on 16 vCPUs (AMD EPYC).", "a search for forms and paths with the learned potential PET-OMat-S 1.0, which only proposes structures (271 atoms): 2,553 s on 8 vCPUs (AMD EPYC).", "a stretch of the search for the lowest path, which is many r²SCAN relaxations and elastic bands, in our DFT code, 9 runs (271 atoms): 2,745 to 11,428 s each on 32 vCPUs (AMD EPYC, Intel Xeon).", "a stretch of the search for the lowest path, which is many r²SCAN relaxations and elastic bands, in our DFT code (271 atoms): 2,890 s on 16 vCPUs (AMD EPYC).", "a stretch of the search for the lowest path, which is many r²SCAN relaxations and elastic bands, in our DFT code (271 atoms): 1,326 s on one H100.", "r²SCAN single points at the full cutoff, on the fine mesh with a search for lower electronic states, and on the coarse mesh, in our DFT code, 6 runs (271 atoms): 62 to 135 s each on one H100.", "single points in PBEsol, RPBE, optB86b-vdW, in our DFT code (271 atoms): 151 s on one H100.", "single points in HSE06, in our DFT code (271 atoms): 235 s on one H100."]}